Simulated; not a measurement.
{"material": "amorphous SiO₂/largely crystalline HfO₂ with an oxide layer of 75% Ta and 25% Ba", "family": "dipole layers between amorphous silica and largely crystalline hafnia", "design": {"dopant": "Ta", "codopant": "Ba", "share": 25}, "added_cations_1e14_per_cm2": {"Ba": 1.81, "Ta": 5.44}, "method": "Learned potentials made this structure. NEP89 quenched the two films, and PET-MAD relaxed them, and then, with every mass set to 25 u, melted the middle of the stack at 5000 K, held it at 3200 K for 4.5 ps, cooled it to 1400 K in 9 ps and then to 100 K, and relaxed it. r²SCAN at 500 eV (PAW, Γ point, dipole correction) then relaxed it for up to 12 steps, towards 0.12 eV/Å. Atoms tagged 0 stayed where the potentials put them, and those tagged 2 moved as one body. The undoped stacks' and crystalline oxides' values were calculated beforehand in the DFT code, with the same PAW files. A threshold shift is the vacuum step of a blank, which is the same stack with a layer of HfO₂, less this stack's.", "check_against_measurements": "This method missed its check: for six elements, differences between mean shifts were 0.32 V off, where 0.25 was allowed and predicting no change gives 0.44. That supports a large change's direction, and not its size. The other quantities are unchecked. No measured shift was compared for Ba.", "limits": "There is no silicon channel, gate metal or fixed charge, and the layer was put at the interface by hand. The potentials have no explicit long-range electrostatics. PET-MAD's energies favour large dipoles more than r²SCAN's do, so it probably exaggerates differences between layers. The slab's free faces can set its gap. The melt's height is fixed by an assumed volume for each oxide, which the added thickness mostly repeats.", "note": "This is one small glass. Its step scatters from glass to glass by 0.6 to 1.2 V, depending on the layer, so only the mean of many is a prediction. A state's shares are as the DFT code divides it among the atoms, and another division would give other shares.", "zero_of_the_shifts": "The blank only adds HfO₂ to HfO₂, which should shift nothing, yet its vacuum step lies 0.26 ± 0.05 V from that of the stack with no layer, for an unknown cause. So the zero of these shifts is unsure by about that much, and those from the blank were mostly more negative than the measured ones.", "threshold_shift_of_all_cells_V": {"mean": -0.51, "standard_error": 0.082, "cells": 127, "mean_from_the_stack_with_no_layer": -0.246}, "r2SCAN": {"vacuum_step_hafnia_less_silica_eV": -2.165, "slab_gap_eV": 3.208, "highest_filled_state_shares": {"O": 0.94, "Si": 0.04, "Hf": 0.0, "Ba": 0.02, "Ta": 0.0}, "lowest_empty_state_shares": {"O": 0.34, "Si": 0.0, "Hf": 0.08, "Ba": 0.0, "Ta": 0.58}, "threshold_shift_V": 0.269, "largest_force_left_eV_per_angstrom": 0.097, "dopants": {"Ba": {"effective_coordination_number": 5.83, "oxygen_bond_angstrom": 2.783, "share_of_its_oxygens_on_Si": 0.46, "share_of_its_oxygens_on_Hf": 0.38}, "Ta": {"effective_coordination_number": 5.31, "oxygen_bond_angstrom": 1.958, "share_of_its_oxygens_on_Si": 0.19, "share_of_its_oxygens_on_Hf": 0.67}}, "Si_O_Si_bridges": 45, "oxygens_on_one_Si": 7, "O_O_bonds": 0}, "structure_from_the_learned_potentials": {"cell_angstrom": [10.5, 10.5, 30.0], "elements": "O O O O Si Si O Si Si Si Si O O Si O O O O Si O O O Si O O O Si Si O Si Si Si Si O O O O Si O O O Si O Si O O O O Si O O O O O O Si Si O Si O O O O O Si O O O O Si O O Hf O O O O O O O O O O O O O O Hf O Hf O Hf O O Hf O O O O O Hf Hf O Hf O O O O O Hf O Hf Hf Hf O Hf O Hf O Hf O O O O O O Hf Hf Hf O Hf O O O Hf Hf Hf O O O O Hf Hf O O Ba Ta O O Ta O O Ta O Ta O O O O O O Ba O O O O Ta O Ta", "tags": "1110011010111111010010010010010001010111011110111000001101001110101001011121111211222112221122121211212122222221122212121212111222121121211211121111111111111111111111111", "positions_angstrom": [[1.445, 4.302, 11.409], [5.679, 9.743, 20.637], [1.369, 4.107, 14.06], [1.158, 9.436, 7.486], [10.282, 9.322, 8.292], [7.369, 4.769, 14.367], [1.502, 9.766, 16.913], [3.871, 9.848, 6.8], [0.377, 4.41, 12.722], [7.702, 5.45, 6.752], [3.806, 0.197, 9.702], [6.71, 7.811, 12.47], [1.292, 8.645, 12.006], [8.069, 7.651, 13.28], [4.515, 9.152, 12.924], [0.726, 6.626, 10.537], [6.388, 6.367, 6.553], [0.137, 0.504, 11.871], [8.786, 3.986, 9.145], [4.925, 8.612, 6.63], [10.281, 4.487, 9.357], [4.45, 1.598, 9.122], [5.206, 7.167, 7.313], [8.907, 0.91, 13.865], [5.641, 7.363, 8.878], [8.546, 9.056, 5.712], [5.121, 7.658, 12.805], [4.771, 2.083, 7.609], [7.656, 3.997, 6.017], [1.088, 5.12, 10.037], [1.164, 9.407, 5.874], [3.706, 4.853, 8.209], [9.131, 0.048, 6.115], [4.794, 4.981, 9.467], [3.899, 6.18, 7.273], [8.038, 3.488, 10.468], [9.299, 10.493, 7.745], [7.897, 4.676, 11.558], [6.731, 0.069, 12.593], [4.68, 6.774, 11.447], [9.624, 7.906, 7.832], [1.038, 9.958, 11.059], [0.739, 6.152, 13.155], [7.598, 10.493, 13.937], [4.978, 10.124, 10.637], [0.422, 7.996, 5.466], [2.388, 0.194, 10.527], [7.014, 5.817, 10.771], [5.574, 6.281, 10.136], [3.931, 3.467, 7.377], [6.352, 2.299, 7.476], [4.395, 0.877, 6.565], [0.125, 0.099, 5.409], [2.744, 9.601, 5.616], [6.673, 0.415, 15.187], [10.314, 1.347, 13.2], [9.46, 7.758, 6.196], [8.172, 8.961, 14.273], [7.792, 2.586, 6.823], [8.871, 6.288, 5.976], [0.462, 9.649, 20.684], [7.034, 4.227, 12.846], [4.878, 6.93, 14.219], [8.246, 1.367, 5.833], [5.118, 0.024, 12.23], [8.867, 2.793, 8.034], [10.226, 2.875, 12.789], [2.251, 5.004, 8.907], [7.91, 5.144, 8.357], [0.397, 7.276, 12.01], [3.472, 9.816, 8.388], [0.081, 9.451, 9.849], [4.922, 4.059, 16.743], [5.258, 6.007, 17.254], [1.457, 9.641, 24.588], [6.105, 7.647, 19.433], [2.295, 7.232, 14.979], [8.345, 6.287, 20.834], [1.184, 4.497, 19.153], [6.699, 6.142, 24.591], [3.14, 9.688, 20.913], [8.23, 0.876, 19.15], [1.771, 7.89, 22.772], [9.515, 9.645, 24.539], [9.511, 6.15, 24.546], [8.486, 2.692, 20.956], [0.611, 7.904, 18.796], [5.552, 0.893, 24.16], [4.302, 4.4, 22.578], [8.144, 6.146, 23.069], [6.194, 4.844, 19.665], [4.428, 8.07, 20.49], [4.302, 0.893, 22.573], [7.027, 4.395, 22.775], [9.835, 7.947, 20.499], [7.026, 0.894, 22.775], [3.451, 6.104, 20.688], [4.258, 6.153, 24.536], [8.39, 9.623, 20.932], [8.098, 6.069, 17.361], [5.556, 4.394, 24.163], [4.402, 0.906, 20.365], [7.026, 7.894, 22.778], [4.371, 4.171, 20.378], [1.775, 0.893, 22.771], [9.554, 0.894, 22.585], [9.513, 2.644, 24.54], [6.7, 9.644, 24.591], [1.772, 4.396, 22.766], [2.89, 9.642, 23.055], [4.258, 9.645, 24.528], [9.815, 0.901, 20.474], [1.674, 2.555, 18.693], [0.309, 0.892, 24.166], [9.553, 4.396, 22.586], [5.551, 7.894, 24.164], [0.49, 2.573, 20.569], [0.31, 4.393, 24.167], [0.961, 0.917, 14.292], [0.307, 7.891, 24.17], [4.654, 8.962, 16.752], [1.456, 6.139, 24.589], [0.488, 6.257, 20.751], [1.456, 2.646, 24.582], [3.696, 3.8, 18.56], [3.146, 2.611, 20.91], [10.116, 4.381, 20.564], [2.892, 6.144, 23.058], [8.142, 9.644, 23.067], [4.259, 2.645, 24.527], [1.936, 6.378, 19.09], [6.7, 2.644, 24.587], [5.032, 2.056, 16.708], [0.507, 0.81, 18.814], [8.144, 2.644, 23.066], [1.775, 9.71, 19.054], [2.891, 2.646, 23.053], [8.575, 3.987, 15.12], [5.768, 0.642, 18.663], [9.554, 7.891, 22.585], [10.472, 5.561, 16.273], [4.128, 7.181, 16.118], [7.274, 2.723, 19.301], [4.301, 7.892, 22.575], [9.35, 7.735, 12.299], [4.059, 3.722, 12.948], [7.385, 6.226, 19.098], [9.388, 5.044, 12.061], [7.124, 9.579, 17.381], [9.036, 4.261, 16.959], [8.73, 4.454, 19.105], [3.812, 0.329, 15.392], [7.138, 9.677, 19.259], [2.427, 6.195, 17.2], [5.476, 0.225, 16.625], [3.184, 8.09, 18.966], [3.4, 4.647, 15.54], [8.479, 8.09, 18.968], [3.047, 0.85, 18.892], [2.076, 2.215, 16.728], [7.231, 3.422, 17.422], [9.535, 8.197, 16.548], [5.672, 2.529, 20.5], [7.943, 6.331, 14.24], [10.244, 3.03, 17.517], [5.988, 4.423, 15.066], [1.669, 5.551, 15.355], [4.401, 1.383, 12.576], [2.071, 0.649, 15.787]]}, "structure_after_r2SCAN": {"cell_angstrom": [10.5, 10.5, 30.0], "elements": "O O O O Si Si O Si Si Si Si O O Si O O O O Si O O O Si O O O Si Si O Si Si Si Si O O O O Si O O O Si O Si O O O O Si O O O O O O Si Si O Si O O O O O Si O O O O Si O O Hf O O O O O O O O O O O O O O Hf O Hf O Hf O O Hf O O O O O Hf Hf O Hf O O O O O Hf O Hf Hf Hf O Hf O Hf O Hf O O O O O O Hf Hf Hf O Hf O O O Hf Hf Hf O O O O Hf Hf O O Ba Ta O O Ta O O Ta O Ta O O O O O O Ba O O O O Ta O Ta", "tags": "1110011010111111010010010010010001010111011110111000001101001110101001011121111211222112221122121211212122222221122212121212111222121121211211121111111111111111111111111", "positions_angstrom": [[1.456, 4.424, 11.43], [5.739, 10.268, 20.855], [1.36, 4.314, 14.09], [1.158, 9.436, 7.486], [10.282, 9.322, 8.292], [7.323, 4.925, 14.309], [1.581, 10.26, 16.937], [3.871, 9.848, 6.8], [0.375, 4.553, 12.727], [7.702, 5.45, 6.752], [3.802, 0.209, 9.685], [6.697, 7.996, 12.307], [1.272, 8.756, 11.992], [8.014, 7.814, 13.182], [4.518, 9.288, 12.914], [0.718, 6.702, 10.508], [6.388, 6.367, 6.553], [0.16, 0.654, 11.811], [8.786, 3.986, 9.145], [4.925, 8.612, 6.63], [10.276, 4.51, 9.374], [4.45, 1.598, 9.122], [5.206, 7.167, 7.313], [8.942, 1.002, 13.812], [5.641, 7.363, 8.878], [8.546, 9.056, 5.712], [5.125, 7.8, 12.707], [4.771, 2.083, 7.609], [7.656, 3.997, 6.017], [1.082, 5.18, 10.025], [1.164, 9.407, 5.874], [3.706, 4.853, 8.209], [9.131, 0.048, 6.115], [4.782, 4.993, 9.476], [3.899, 6.18, 7.273], [8.053, 3.514, 10.485], [9.299, 10.493, 7.745], [7.911, 4.722, 11.551], [6.726, 0.24, 12.509], [4.65, 6.86, 11.405], [9.624, 7.906, 7.832], [1.027, 10.053, 11.029], [0.712, 6.308, 13.143], [7.572, 10.669, 13.86], [4.975, 10.139, 10.614], [0.422, 7.996, 5.466], [2.382, 0.254, 10.492], [6.977, 5.832, 10.791], [5.555, 6.303, 10.129], [3.931, 3.467, 7.377], [6.352, 2.299, 7.476], [4.395, 0.877, 6.565], [0.125, 0.099, 5.409], [2.744, 9.601, 5.616], [6.67, 0.689, 15.083], [10.33, 1.482, 13.144], [9.46, 7.758, 6.196], [8.074, 9.11, 14.205], [7.792, 2.586, 6.823], [8.871, 6.288, 5.976], [0.444, 10.224, 20.697], [7.075, 4.24, 12.844], [4.956, 7.05, 14.116], [8.246, 1.367, 5.833], [5.109, 0.145, 12.174], [8.867, 2.793, 8.034], [10.229, 3.022, 12.808], [2.251, 5.004, 8.907], [7.91, 5.144, 8.357], [0.369, 7.399, 11.956], [3.472, 9.816, 8.388], [0.067, 9.498, 9.848], [4.962, 4.399, 16.756], [5.298, 6.342, 17.16], [1.492, 10.215, 24.589], [6.076, 8.181, 19.394], [2.38, 7.508, 14.74], [8.358, 6.864, 20.846], [1.209, 5.042, 19.139], [6.735, 6.717, 24.592], [3.126, 10.229, 20.912], [7.947, 1.48, 19.235], [1.807, 8.465, 22.772], [9.55, 10.22, 24.539], [9.546, 6.724, 24.546], [8.534, 3.315, 20.953], [0.575, 8.45, 18.781], [5.587, 1.467, 24.16], [4.337, 4.974, 22.579], [8.179, 6.721, 23.07], [6.25, 5.397, 19.762], [4.431, 8.644, 20.473], [4.337, 1.468, 22.574], [7.063, 4.969, 22.776], [9.854, 8.494, 20.502], [7.062, 1.469, 22.776], [3.485, 6.66, 20.636], [4.293, 6.727, 24.537], [8.404, 10.181, 20.922], [8.149, 6.662, 17.343], [5.591, 4.969, 24.163], [4.357, 1.401, 20.38], [7.061, 8.469, 22.778], [4.36, 4.706, 20.329], [1.81, 1.467, 22.772], [9.589, 1.469, 22.586], [9.549, 3.219, 24.54], [6.736, 10.219, 24.592], [1.808, 4.971, 22.766], [2.925, 10.217, 23.056], [4.294, 10.22, 24.529], [9.717, 1.441, 20.426], [1.532, 3.081, 18.598], [0.344, 1.467, 24.167], [9.588, 4.971, 22.587], [5.587, 8.468, 24.164], [0.484, 3.076, 20.496], [0.345, 4.968, 24.167], [0.99, 1.108, 14.24], [0.342, 8.466, 24.17], [4.728, 9.251, 16.44], [1.491, 6.714, 24.59], [0.528, 6.821, 20.742], [1.492, 3.221, 24.583], [3.688, 4.328, 18.528], [3.213, 3.182, 20.975], [10.182, 4.94, 20.565], [2.928, 6.719, 23.058], [8.177, 10.219, 23.068], [4.294, 3.22, 24.528], [1.952, 6.944, 19.007], [6.736, 3.218, 24.587], [5.275, 2.37, 16.954], [0.31, 1.277, 18.729], [8.179, 3.218, 23.066], [1.733, 10.269, 19.075], [2.926, 3.22, 23.054], [8.559, 4.28, 15.147], [5.295, 0.437, 18.666], [9.59, 8.466, 22.586], [10.456, 6.043, 16.162], [4.157, 7.449, 15.953], [7.319, 3.458, 19.316], [4.336, 8.467, 22.576], [9.328, 7.872, 12.248], [4.061, 3.85, 12.94], [7.427, 6.793, 19.087], [9.387, 5.16, 12.045], [7.209, 10.176, 17.397], [9.048, 4.844, 16.895], [8.806, 5.104, 19.09], [3.861, 0.895, 15.399], [7.059, 10.162, 19.311], [2.377, 6.742, 17.106], [5.515, 0.517, 16.588], [3.151, 8.664, 18.962], [3.395, 5.047, 15.565], [8.447, 8.627, 18.994], [2.86, 1.487, 19.01], [2.019, 2.692, 16.657], [7.198, 4.117, 17.445], [9.547, 8.801, 16.527], [5.641, 2.982, 20.238], [7.84, 6.481, 14.108], [10.181, 3.571, 17.537], [5.933, 4.567, 14.995], [1.67, 5.9, 15.225], [4.373, 1.505, 12.47], [2.098, 1.096, 15.76]]}, "run_times": ["melt and quench of 2 cells with the learned potential PET-MAD, 64 runs (169 atoms): 2,035 to 5,130 s each on 4 vCPUs (AMD EPYC, Intel Xeon).", "r²SCAN relaxation, 128 runs (169 atoms): 124 to 1,449 s each on 16 vCPUs (AMD EPYC, Intel Xeon).", "HSE06 single point, 4 runs (169 atoms): 440 to 736 s each on 16 vCPUs (AMD EPYC, Intel Xeon)."]}